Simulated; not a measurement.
{"formula": "CaVF6", "space_group": "C2/m", "property": "relaxed structure and formation energy", "method": {"name": "r²SCAN+U (U = 1 eV on V)", "program": "dft", "known_error": "On oxides and halides with a U in our tests, it missed measured formation enthalpies by 0.03 eV per atom and volumes by 1% on average. Its competing phases and elements may have used any of our builds. Put on one zero, their energies agreed within 0.13 meV per atom in nine of ten, but about one magnetic run in fifty ended in another state."}, "notes": ["The hull is built from a list of measured and predicted phases of these elements, in the same method. Most of those were relaxed by a learned potential and then loosely by DFT, which in a few left the potential's cell as it was.", "The energies of the metals with a U, and of O₂, F₂ and Cl₂, each have a shift that is fitted to measured formation enthalpies.", "In our tests on fluorides of Cr and Co, the method favoured the metal's higher valence by about 0.2 eV per metal atom, which bears on the energy above the hull.", "A label such as F1 counts that element's sites, in the structure's order.", "The formation energy is relative to fcc Ca, V's fitted energy and F₂'s fitted energy.", "In our tests on five chlorides and bromides, the gap in r²SCAN with a U was up to 1.5 eV too narrow. We have tested no fluoride, whose gap may be several eV too narrow.", "r²SCAN+U can choose the wrong magnetic order, or give one to a crystal that really has none.", "A U can give moments to a compound with one d electron that really has none, as it does the metal SrVO₃, and VO₂, whose ions really pair."], "caution": "Some of these results are doubtful; see the notes after them.", "structure": {"cell": {"a": 9.692, "b": 5.831, "c": 5.559, "beta": 125.15}, "sites": [["Ca", "2a", 0, 0, 0], ["V", "2d", 0, 0.5, 0.5], ["F", "4i", 0.2748, 0, 0.3705], ["F", "8j", 0.0464, 0.274, 0.767]], "relaxed_in": "r²SCAN+U (U = 1 eV on V)", "before_relaxation": {"source": "a calculated one from the Open Quantum Materials Database", "space_group": "C2/m", "cell": {"a": 7.081, "b": 6.114, "c": 4.878, "beta": 112.53}, "sites": [["Ca", "2a", 0, 0, 0], ["V", "2d", 0, 0.5, 0.5], ["F", "4i", 0.2362, 0, 0.4884], ["F", "8j", 0.0823, 0.2901, 0.792]]}}, "values": {"formation_energy_eV_per_atom": -3.494, "energy_above_hull_meV_per_atom": 0, "band_gap_eV": 1.4, "gap_is_direct": false, "least_direct_gap_eV": 1.41, "density_g_per_cm3": 2.65, "volume_Å3_per_atom": 16.06, "magnetic_order": "ferromagnetic", "kind_of_order_is_decided_in_this_method": false, "net_moment_μB_per_formula_unit": 1.0, "dimensions_of_bonding": 3, "is_polar": false, "nearest_neighbours_Å": {"V–F": 1.84, "Ca–F": 2.24}, "neighbours": {"Ca": "6 F (2 at 2.24 and 4 at 2.26 Å) [CaF₆ octahedron]", "V": "6 F (4 at 1.84 and 2 at 1.86 Å) [VF₆ octahedron]", "F1": "1 V at 1.86 Å and 1 Ca at 2.24 Å", "F2": "1 V at 1.84 Å and 1 Ca at 2.26 Å"}, "shortest_distances_of_other_pairs_Å": {"Ca–V": 3.96}, "lowest_mixture_of_other_formulas": [{"formula": "Ca2VF8", "space_group": "C2/m", "share_of_atoms": 0.688, "formation_energy_eV_per_atom": -3.712, "structure_is_by_analogy": true}, {"formula": "VF4", "space_group": "P2_1/c", "share_of_atoms": 0.312, "formation_energy_eV_per_atom": -2.985}], "energy_above_that_mixture_meV_per_atom": -9}, "notes_on_the_results": {"notes": ["DFT reaches this structure both by itself and after a learned potential has taken the relaxation's first steps. No distortion of lower symmetry was looked for, except any that an order of spins or orbitals brings, so the crystal may be unstable against one.", "The lowest orders that were compared lie within 1 meV per magnetic atom of each other, so in this method the crystal would order only below about 10 K, if at all, unless other pairs of spins couple more strongly.", "The crystal's relaxation moved far from the starting structure.", "Through its 6 F, Ca shares corners with 6 V. Through its 6 F, V shares corners with 6 Ca.", "Another structure of this formula, one from the Materials Project in space group R-3, lies 1 meV per atom below the crystal, which counts as a tie, and its volume is about 10% smaller.", "The magnetic order is undecided, since the lowest states are too close to rank with confidence.", "The gap depends on the order: in r²SCAN+U and on the same k-points, another state, with opposed spins and no net moment, has a gap that is 0.06 eV wider.", "Occupations of the d shells' natural orbitals, out of 1 for each spin, with U = 1 eV on V: V, majority 0.98, 0.29, 0.28, 0.19, 0.18 and minority 0.26 × 2, 0.16 × 2, 0.12.", "The electrons with a U may settle in several states, and this is the lowest that a search found in this cell.", "The band gap is indirect, from a point near k = (0.43, 0, 0.29) to Γ. Both edges of the gap belong to the majority spin. The least direct gap within one spin lies at the zone-boundary point k = (1, 0, 0). Here k is in the reciprocal axes of the conventional cell."]}, "run_times": {"relaxation_and_ground_state": ["The learned potential PET-OMat, first guess at the structure, which DFT may not use (8 atoms): 14 s on 4 vCPUs (AMD EPYC).", "r²SCAN+U single point, 16 runs: from 5 s (8 atoms, 4×4×4 k-mesh, light settings) to 21 s (8 atoms, 288 k-points, spin-polarised, light settings) on 4 vCPUs (AMD EPYC), summing to 3.5 min.", "r²SCAN+U single point, 6 runs (spin-polarised): from 12 s (8 atoms, 320 k-points) to 27 s (16 atoms, 160 k-points) on 16 vCPUs (AMD EPYC), summing to 96 s.", "r²SCAN+U search for the lowest filling of the orbitals, 3 runs (8 atoms, 3×3×3 k-mesh, spin-polarised, light settings): 7 to 54 s each on 4 vCPUs (AMD EPYC), summing to 87 s.", "r²SCAN+U relaxation (8 atoms, 4×4×4 k-mesh, spin-polarised, 17 steps): 27 s on 16 vCPUs (AMD EPYC).", "r²SCAN+U relaxation, 2 runs (8 atoms, spin-polarised): 12 s (48 k-points, 2 steps) and 31 s (60 k-points, 12 steps) on 4 vCPUs (AMD EPYC).", "r²SCAN+U single point with band energies, 2 runs (8 atoms, 320 k-points, spin-polarised): 9 s (bands at 21 k-points) and 14 s (bands at 135 k-points) on 16 vCPUs (AMD EPYC).", "Together these used 62 vCPU-minutes."]}}